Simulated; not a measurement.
{"formula": "La3As2O7Cl", "space_group": "P4_2/mnm", "property": "spin–orbit splittings at the band edges", "method": {"name": "r²SCAN with spin–orbit coupling", "program": "dft", "known_error": "In our tests on 11 semiconductors with no atom heavier than tellurium, r²SCAN's split-off energies were typically 5% under the measured ones (in Carrier and Wei, arXiv:cond-mat/0403409), while its gaps are usually too narrow, and its spin splittings have had only one test against measurement (Sakano et al., arXiv:1205.3005)."}, "notes": ["The bands, and so the gap, were made self-consistent with spin–orbit coupling, with no atom moved.", "The crystal has an inversion, which with time reversal keeps every level twofold, so no band's spins are split.", "The remaining notes are on the crystal's structure and ground state.", "The gap in r²SCAN is typically 20 to 30% too narrow, by our tests."], "values": {"r²SCAN_gap_without_the_coupling_eV": 3.57, "r²SCAN_gap_with_the_coupling_eV": 3.57, "valence_top_at": "Γ", "conduction_bottom_at": "Γ", "valence_spin_splitting_meV": 0, "valence_spin_splitting_coefficient_α_eV_Å": 0, "conduction_spin_splitting_meV": 0, "conduction_spin_splitting_coefficient_α_eV_Å": 0}, "structure": {"cell": {"a": 13.055, "c": 5.583}, "sites": [["La", "4f", 0.2326, 0.2326, 0], ["La", "8i", 0.051, 0.6369, 0], ["As", "8i", 0.2894, 0.5213, 0], ["O", "4d", 0, 0.5, 0.25], ["O", "8i", 0.2079, 0.4142, 0], ["O", "16k", 0.0862, 0.2769, 0.2633], ["Cl", "4g", 0.1674, 0.8326, 0]], "relaxed_in": "r²SCAN", "starting_structure": "a calculated one from the Materials Project"}, "ground_state": {"method": "r²SCAN", "program": "dft", "energy_above_hull_meV_per_atom": 0, "magnetic_order": "none"}, "notes_on_the_results": {"notes": ["Without the coupling, neither edge is a threefold level that lies clear of the other bands, so no split-off energy is given."]}, "run_times": {"this_property": ["r²SCAN+SOC single point with band energies (52 atoms, 12 k-points, with a search for the band edges over many further k-points): 85 s on 16 vCPUs (AMD EPYC)."]}}